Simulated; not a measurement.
{"formula": "KHf2N3", "space_group": "Cmcm", "property": "refractive index and optical absorption", "method": {"name": "r²SCAN by independent particles, moved to HSE06's gap, without excitons, local fields, phonons or spin–orbit coupling", "program": "dft", "known_error": "In our tests on 54 crystals with direct gaps over 1.2 eV, it missed the refractive index measured below the gap by 3% on average, while Abbe numbers were about a quarter too high, and absorption near the edge was often only half the measured."}, "notes": ["The onsets share the error of HSE06's gap. In our tests on 150 semiconductors to which it gave 1 to 4 eV, HSE06 missed the measured gap by 0.3 eV on average, and was up to about 1 eV too narrow in ionic ones.", "The remaining notes are on the crystal's structure and ground state.", "The gap in r²SCAN is typically 20 to 30% too narrow, by our tests."], "structure": {"cell": {"a": 11.034, "b": 7.636, "c": 4.452}, "sites": [["K", "4c", 0, 0.1184, 0.25], ["Hf", "8g", 0.1725, 0.647, 0.25], ["N", "4c", 0, 0.7176, 0.25], ["N", "8g", 0.2086, 0.3677, 0.25]], "relaxed_in": "r²SCAN", "starting_structure": "a calculated one, made by putting other elements into a structure from the Materials Project or the Crystallography Open Database and relaxing it with the learned potential PET-OMat"}, "values": {"refractive_index_at_long_wavelengths": 2.5, "electronic_permittivity": 6.23, "refractive_index_at_589_nm": 2.62, "refractive_index_at_589_nm_by_polarisation": {"along a": 2.57, "along b": 2.5, "along c": 2.85}, "birefringence_at_long_wavelengths": 0.094, "birefringence_at_589_nm": 0.349, "abbe_number": null, "onset_of_direct_absorption_at_1_per_μm_eV": 1.74, "onset_above_band_gap_eV": 0.0, "onset_of_direct_absorption_at_10_per_μm_eV": 3.69, "direct_absorption_at_589_nm_per_μm": 7.6, "efficiency_of_an_ideal_solar_cell_0.5_μm_thick_by_direct_absorption_percent": 28.1}, "ground_state": {"method": "r²SCAN", "program": "dft", "energy_above_hull_meV_per_atom": 149, "magnetic_order": "none"}, "notes_on_the_results": {"notes": ["Every transition is moved up by 0.58 eV, which makes the least direct gap 1.74 eV, as in HSE06. That is also its band gap.", "The transition across r²SCAN's least direct gap, at Γ, is allowed: its Kane energy 2|p|²/m is 2.08 eV, as a mean over polarisations (0.00 along a, 6.2 along b and 0.00 along c).", "Some polarisation reaches 1 per μm at 1.74 eV, and at 3.11 eV all of them do, a spread of 1.36 eV. By axis, it is first reached at 3.11 eV along a, 1.74 eV along b and 1.93 eV along c.", "Up to 9 eV, the mean ε₂, smoothed by 0.1 eV, has peaks of 1.9 at 2.0 eV and 6.9 at 5.3 eV.", "Light of 589 nm lies above the direct gap, so the index there is the real part of a complex one, which we haven't tested and which can change fast with the wavelength. The mean index doesn't rise from 656 nm to 486, where it is 2.75 and 2.55, so it has no Abbe number.", "Sunlight (AM1.5G) offers 21.3 mA/cm² above the band gap of 1.74 eV, of which a film 500 nm thick on a mirror, with no reflection at its front, absorbs 21.1. With only the radiative loss of a perfect absorber with that gap, a film's efficiency would be 28.1%.", "The remaining notes are on the crystal's structure and ground state.", "The crystal lies 149 meV per atom above another structure of this formula, one from our own calculations in space group P-3m1."]}, "run_times": {"this_property": ["HSE06 single point with band energies (12 atoms, 90 k-points, bands at 6 k-points): 34 s on 16 vCPUs (AMD EPYC).", "r²SCAN single point with independent-particle optics (12 atoms, 96 k-points, 24-point k-mesh for the optics, 136 bands, k·p interpolation between the k-points): 48 s on 4 vCPUs (AMD EPYC).", "r²SCAN single point with independent-particle optics (12 atoms, 96 k-points, 1 k-point for the optics, 37 empty bands): 19 s on 4 vCPUs (AMD EPYC).", "Together these used 14 vCPU-minutes."]}}